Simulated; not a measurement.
{"material": "amorphous Si₆₂Al₂₂Ca₁₆ oxide", "nominal_atomic_percent": {"Al": 8.06, "Ca": 5.86, "O": 63.37, "Si": 22.71}, "how_its_cells_were_made": "The learned potential PET-MAD-S 1.6 cooled 6 melts of about 100 atoms (starting temperature 3800 to 4300 K) at 84 to 94 K/ps, with its pressure corrected to DFT's, to 45% of their starting temperature, and then to 300 K in a few ps. VASP, in r²SCAN+rVV10 without spin, then relaxed each glass's atoms and volume at 0 K. Springs kept the hot anions from pairing. So fast a quench leaves more disorder than a real glass has, and the composition may really crystallise or unmix.", "cell": "Number 4 of 6. One cell's values scatter about the glass's.", "atoms_in_the_cell": {"Al": 8, "Ca": 6, "O": 64, "Si": 23}, "structure": {"method": "A learned potential's quench, last relaxed in r²SCAN+rVV10 by our DFT code.", "cubic_cell_side_angstrom": 11.128, "positions_angstrom": {"Al": [[10.02, 5.15, 1.11], [5.12, 2.05, 4.56], [7.98, 4.8, 10.11], [1.13, 5.4, 5.13], [8.58, 9.38, 8.51], [1.57, 8.67, 5.67], [1.64, 5.5, 8.14], [9.8, 8.54, 0.15]], "Ca": [[6.78, 2.88, 7.17], [7.09, 6.84, 2.31], [3.62, 3.78, 6.61], [6.48, 8.5, 5.46], [4.86, 10.93, 2.35], [10.26, 3.51, 6.24]], "O": [[0.16, 11.08, 4.57], [3.79, 10.13, 0.7], [9.23, 5.95, 2.52], [2.06, 9.12, 3.97], [1.12, 4.66, 6.68], [3.78, 9.41, 9.21], [9.08, 5.56, 8.94], [4.62, 0.24, 4.56], [9.43, 1.66, 4.57], [3.2, 6.01, 7.53], [0.44, 6.55, 8.77], [9.05, 10.79, 2.8], [1.76, 2.23, 2.51], [6.11, 1.18, 10.28], [9.16, 7.73, 4.53], [5.54, 8.39, 10.79], [4.9, 6.14, 9.55], [6.46, 4.62, 2.89], [8.54, 8.59, 1.37], [1.83, 6.97, 4.96], [6.94, 10.72, 1.11], [10.56, 5.51, 4.78], [5.1, 7.75, 7.45], [6.61, 6.39, 4.69], [4.97, 6.37, 1.08], [11.03, 8.68, 6.14], [8.95, 10.2, 5.26], [8.94, 4.2, 0.24], [6.86, 1.61, 5.01], [2.38, 0.25, 6.04], [0.24, 4.13, 1.49], [10.46, 10.13, 0.05], [7.42, 10.05, 9.63], [3.4, 2.52, 4.61], [7.89, 2.53, 2.67], [4.66, 1.69, 6.68], [2.57, 8.7, 7.02], [0.95, 2.4, 4.99], [8.36, 8.46, 6.97], [9.02, 2.27, 7.65], [10.78, 1.18, 9.52], [5.47, 3.8, 5.11], [8.02, 3.93, 4.97], [3.02, 7.67, 11.04], [4.7, 10.15, 6.82], [9.5, 8.19, 9.5], [6.77, 9.2, 3.19], [2.88, 5.02, 0.38], [1.93, 2.63, 0.02], [7.2, 6.24, 10.88], [4.3, 3.12, 10.09], [6.23, 3.41, 0.65], [0.2, 7.37, 2.98], [2.75, 6.91, 2.38], [0.12, 1.24, 6.98], [2.18, 4.15, 9.07], [9.45, 10.72, 7.94], [10.93, 1.48, 1.0], [10.33, 6.72, 0.05], [8.65, 0.92, 10.89], [1.98, 4.54, 3.93], [5.34, 2.13, 2.75], [6.86, 3.59, 9.37], [5.58, 4.98, 7.31]], "Si": [[7.28, 0.11, 10.69], [6.45, 3.14, 2.19], [4.76, 6.17, 7.93], [0.95, 0.9, 5.65], [3.99, 9.0, 10.77], [3.32, 6.46, 0.94], [2.84, 3.75, 10.46], [9.7, 0.07, 4.23], [10.25, 0.6, 10.95], [0.86, 2.67, 1.23], [6.58, 4.81, 4.55], [8.03, 2.4, 4.27], [10.06, 6.63, 3.72], [5.71, 6.79, 10.77], [10.14, 6.64, 9.48], [10.02, 1.07, 8.08], [3.98, 8.97, 7.69], [5.86, 2.79, 10.35], [4.04, 0.32, 6.06], [7.86, 9.83, 2.18], [9.48, 8.75, 5.8], [1.76, 7.64, 3.41], [2.07, 2.95, 3.9]]}}, "density": {"method": "The volume that VASP's r²SCAN+rVV10 gave after the learned potential's quench.", "known_error": "It was 4% from the measured density (root mean square) in 45 oxide glasses and dense films.", "g_per_cm3": 2.56}, "thermal_conductivity": {"method": "Calculated by the harmonic theory of Allen and Feldman, in r²SCAN+rVV10 without spin, by our plane-wave PAW DFT code. That relaxed the cell's atoms again at its volume, to 0.003 eV/Å, and found its force constants by perturbation theory, at 500 eV and Γ. They were interpolated to 4×4×4 wavevectors, with the long-ranged forces of the Born charges. A mode's diffusivity sums its couplings to the others by the heat flux, and we gave that sum's delta function a Gaussian's standard deviation of 1.4 meV, which is four spacings of the lower half of the modes. The modes have Bose–Einstein statistics, and the structure is frozen at every temperature. Anharmonicity, the long free paths of sound waves, any electrons' heat and a film's interfaces are left out.", "known_error": "It usually reads low, and it failed its check on films. For about 55 bulk oxide glasses at room temperature, it gave a median 0.8 of the measured value, and 0.65 to 1.1 for eight in ten. About a quarter of those were measured as diffusivities, which we multiplied by our own heat capacities. For 19 oxide and nitride films the median was 0.8 too, but that range was 0.5 to 1.6, and it predicted the changes between one laboratory's films no better than assuming none. In–Zn and In–Ga–Zn oxides read 0.45 to 0.75, and no oxide of Hf or Zr could be checked. Other temperatures are nearly unchecked, and the cold values can be much lower still, as Si₃N₄'s was at 100 K.", "at_300_k_w_per_m_k": 0.877, "along_x_y_and_z_at_300_k_w_per_m_k": [0.797, 0.883, 0.95], "by_temperature_w_per_m_k": {"100 K": 0.45, "150 K": 0.617, "200 K": 0.732, "250 K": 0.815, "300 K": 0.877, "400 K": 0.961, "500 K": 1.01, "600 K": 1.05}}, "dielectric_response": {"method": "Perturbation theory in r²SCAN+rVV10 by our DFT code, on a shifted 2×2×2 mesh, with the ions' part from the harmonic modes at Γ. One soft mode can dominate that part in a cell.", "known_error": "These weren't themselves checked against measurements. In 356 oxide cells both constants were a median 2% above those of a method in VASP, whose static constant erred by about 25% against measured oxides. That one was 1.6 to 1.8 times too high for five of nine films with much La or Zr, and only 0.4 to 0.6 of the four highest measured constants, those of Nb₂O₅, SrTa₂O₆, LaLuO₃ and a bismuth borate.", "electronic_dielectric_constant": 2.42, "static_dielectric_constant": 5.91, "mean_born_charges_e": {"Al": 2.64, "Ca": 2.37, "O": -1.68, "Si": 3.13}}, "run_times": ["r²SCAN+rVV10 relaxation, perturbation theory with a field and Allen–Feldman sums in our DFT code (101 atoms): 450 s on 16 vCPUs (AMD EPYC)."]}